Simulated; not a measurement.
{"material": "LaPd₅ on AlGaAs₂(110)", "family": "metallic compounds on III–V and II–VI semiconductors", "design": {"semiconductor": "AlGaAs2", "face": "(110)", "contact": "LaPd5"}, "name": "LaPd₅ on AlGaAs₂(110)", "semiconductor": "AlGaAs2", "semiconductor_face": "(110)", "contact": "LaPd5", "contact_structure": "relaxed from COD 1522597", "contact_space_group": "P6/mmm", "spin": "none, so any magnetic order is left out", "terminating_element": null, "segregated_element": null, "method": "Periodic cells of alternating semiconductor and contact, each with two interfaces and its own orientation of the contact, which takes the strain. The learned potential PET-MAD chose each cell's endings and arrangement. Our DFT code then relaxed all but the semiconductor's middle in r²SCAN (PAW, 480 eV). A barrier joins r²SCAN's Fermi level to the bulk's HSE06 band edges through the electrostatic potential in that middle, with spin–orbit coupling in the valence edge. It and the interface energy are means of the cell's two interfaces. The interface energy is against the bulk semiconductor and the strained contact, whose strain energy is the learned potential's, at the chemical potentials given, which are in the middle of any range that is left free, and against the pure element for any added atoms. That with no reservoir has each cell at the potentials that favour it least, of those that the two crystals allow with the difference between the two mixed elements held as given. A relaxation has settled once its forces are under 0.12 eV/Å and the next step promises under 0.03 eV, or once they are under 0.35 eV/Å and two steps have gained under 0.03 eV.", "check_against_measurements": {"summary": "This method failed its comparison with measurements on such contacts. Against 47 published barriers of cleanly laid contacts on III–V crystals, nearly all pure metals and two on an antimony-covered face, it was 0.30 eV off (root mean square), and 0.19 eV too low on average. The difference between two contacts on one crystal was 0.22 eV off, which is worse than the 0.17 eV of predicting none, though the difference between two semiconductors under one metal did beat that. These compounds, the ordered alloys and interface energies are unchecked. So these values are this method's, and aren't known to be a real contact's.", "properties": {}}, "notes": ["arsenic's chemical potential is against its layers as r²SCAN relaxed them, which lie much further apart than in grey arsenic", "every interface is clean and at 0 K; the search lets the outer 3 to 4 Å of each crystal mix, which for a reactive metal can take up most or all of the contact, as that may be only 11 Å thick", "the search is short and can miss the lowest arrangement, and the barriers have no image lowering or band bending", "the k-mesh is shifted to leave out the zone's centre, so states at a band's very edge aren't sampled; a negative barrier means that the Fermi level lies in the band, and its size is rough", "VASP supplied the band edges' small steps from the k-mesh to the true extrema, and the spin–orbit shift", "the two mixed elements' chemical potentials differ as the energies of formation of AlAs and GaAs do, or as nearly as the contact allows", "AlGaAs₂ is an ordered crystal, which stands for the alloy with equal parts", "a parent compound's calculated gap is 0.2 to 0.4 eV too narrow, so this crystal's is probably narrower than the real alloy's"], "caution": "Some of these results are doubtful; see the notes after them.", "electron_barrier_eV": 0.99, "hole_barrier_eV": 0.75, "hse06_band_gap_eV": 1.74, "interface_energy_J_per_m2": 0.03, "interface_energy_with_no_reservoir_J_per_m2": 0.52, "values_are": "means over the cells", "cells_without_a_result": 0, "barrier_standard_error_eV": 0.08, "barrier_standard_error_is": "from the 0.14 eV by which such a contact's cells usually scatter", "chemical_potentials_against_the_elements_eV": {"Al": -0.79, "Ga": -0.45, "As": -0.45, "La": -1.82, "Pd": -0.36}, "cells": [{"contact_face": "(10-11)", "contact_strains_percent": [6.0, -6.4], "area_angstrom2": 68.3, "formula": "Al19As42Ga20La11Pd43", "electron_barrier_eV": 1.0, "hole_barrier_eV": 0.74, "interface_energy_J_per_m2": -0.16, "depth_of_the_deepest_atom_whose_bonding_differs_from_the_bulks_angstrom": 3.9, "k_mesh": [6, 2, 1], "largest_force_eV_per_angstrom": 0.086, "relaxation_settled": true, "thickest_mixed_layer_angstrom": 3.6, "contact_atoms": 54, "contact_atoms_over_3.6_angstrom_from_the_semiconductors": 23, "structure_from_the_learned_potential": {"lattice_angstrom": [[0.0, 5.667, 0.0], [-12.044, 0.0, 0.0], [-4.741, -0.304, 41.108]], "species": ["Pd", "La", "La", "Pd", "Pd", "Pd", "Pd", "Pd", "Pd", "Pd", "Pd", "Pd", "La", "La", "As", "As", "Al", "Pd", "As", "Pd", "Pd", "La", "Pd", "As", "As", "As", "Ga", "Ga", "Ga", "Al", "Al", "Al", "As", "As", "As", "Ga", "As", "Ga", "As", "Ga", "As", "Al", "Al", "Al", "As", "As", "As", "Ga", "As", "Ga", "As", "Ga", "As", "Al", "Al", "Al", "As", "As", "As", "Ga", "As", "Ga", "As", "Ga", "As", "Al", "Al", "Al", "As", "As", "As", "Ga", "As", "Ga", "As", "Ga", "As", "As", "As", "As", "Al", "Al", "Al", "Ga", "Ga", "Ga", "As", "As", "As", "As", "As", "Al", "As", "Al", "Al", "Pd", "Pd", "Pd", "Pd", "Ga", "As", "Pd", "La", "La", "As", "Pd", "Pd", "As", "Pd", "Ga", "Pd", "Pd", "Pd", "Pd", "Pd", "La", "La", "Pd", "Pd", "Pd", "Pd", "Pd", "Pd", "La", "La", "Pd", "Pd", "Pd", "Pd", "Pd", "Pd", "Pd", "Pd", "Pd", "Pd"], "cartesian_positions_angstrom": [[-3.692, 0.214, -17.224], [0.268, 4.027, -16.949], [-6.269, 1.295, -16.532], [-9.123, 5.476, -16.329], [-9.045, 2.62, -16.321], [-2.516, 2.845, -16.395], [-11.352, 1.302, -15.415], [-4.732, 4.094, -15.357], [-1.848, -0.204, -15.232], [-7.426, 4.001, -14.659], [-4.068, 1.427, -14.681], [-10.2, 4.005, -14.151], [-1.528, 2.631, -13.7], [-9.054, 1.446, -13.393], [-0.008, 5.493, -13.503], [-3.584, 5.107, -13.409], [-5.639, 2.75, -13.408], [-5.988, 0.099, -13.035], [-8.123, 4.406, -12.257], [-3.98, 1.56, -11.727], [-1.848, 5.282, -11.575], [-10.938, 4.224, -10.944], [-6.03, 3.547, -11.197], [-2.016, 2.832, -10.7], [-10.157, 1.425, -10.172], [-5.87, 1.416, -9.982], [-4.107, 5.032, -10.34], [-7.959, 5.809, -10.065], [-0.722, 0.731, -9.646], [-1.943, 2.84, -8.111], [-5.985, 2.866, -7.997], [-10.025, 2.772, -8.038], [-8.039, 4.262, -8.097], [-12.023, 4.291, -8.029], [-3.973, 4.237, -7.985], [-8.029, 0.0, -6.022], [-10.037, 1.422, -6.022], [-4.015, 0.0, -6.022], [-6.022, 1.422, -6.022], [0.0, 0.0, -6.022], [-2.007, 1.422, -6.022], [-10.037, 2.833, -4.015], [-6.022, 2.833, -4.015], [-2.007, 2.833, -4.015], [-8.029, 4.245, -4.015], [-4.015, 4.245, -4.015], [0.0, 4.245, -4.015], [-8.029, 0.0, -2.007], [-10.037, 1.422, -2.007], [-4.015, 0.0, -2.007], [-6.022, 1.422, -2.007], [0.0, 0.0, -2.007], [-2.007, 1.422, -2.007], [-10.037, 2.833, 0.0], [-6.022, 2.833, 0.0], [-2.007, 2.833, 0.0], [-8.029, 4.245, 0.0], [-4.015, 4.245, 0.0], [0.0, 4.245, 0.0], [-8.029, 0.0, 2.007], [-10.037, 1.422, 2.007], [-4.015, 0.0, 2.007], [-6.022, 1.422, 2.007], [0.0, 0.0, 2.007], [-2.007, 1.422, 2.007], [-10.037, 2.833, 4.015], [-6.022, 2.833, 4.015], [-2.007, 2.833, 4.015], [-8.029, 4.245, 4.015], [-4.015, 4.245, 4.015], [0.0, 4.245, 4.015], [-8.029, 0.0, 6.022], [-10.037, 1.422, 6.022], [-4.015, 0.0, 6.022], [-6.022, 1.422, 6.022], [0.0, 0.0, 6.022], [-2.007, 1.422, 6.022], [-12.044, 4.22, 7.996], [-8.026, 4.224, 8.011], [-4.027, 4.247, 8.034], [-10.029, 2.824, 8.03], [-2.015, 2.837, 8.037], [-6.031, 2.821, 8.058], [-4.062, 5.775, 9.962], [-12.016, 5.639, 9.972], [-8.011, 5.62, 10.015], [-10.006, 1.387, 10.041], [-1.978, 1.401, 10.071], [-6.078, 1.464, 10.131], [-4.158, 4.247, 11.893], [-11.981, 4.288, 11.994], [-2.018, 2.908, 12.018], [-8.059, 4.283, 12.122], [-10.094, 2.717, 12.134], [-6.066, 2.579, 12.403], [-10.068, 0.269, 13.065], [-2.921, 0.79, 13.231], [-7.398, 0.548, 13.678], [-3.159, 3.596, 14.13], [-5.142, 5.273, 14.158], [-10.91, 1.973, 14.641], [-5.358, 2.098, 14.79], [-0.442, 4.78, 14.93], [-8.235, 3.506, 15.082], [-1.754, 1.846, 15.217], [-3.467, 5.865, 15.973], [-9.386, 0.572, 15.959], [-6.971, 0.743, 16.198], [-5.766, 4.186, 16.667], [-3.448, 3.418, 16.691], [-11.71, 0.786, 17.122], [-1.844, 2.025, 17.928], [-7.73, 2.308, 17.923], [-8.062, 5.014, 17.993], [-1.745, 4.895, 17.969], [-10.959, 3.666, 18.427], [-4.89, 0.902, 18.531], [-3.691, 3.592, 19.228], [-9.788, 1.016, 19.144], [-6.281, 3.864, 19.601], [-0.222, 0.45, 19.78], [-2.704, 0.991, 20.338], [-8.824, 3.596, 20.267], [-7.784, 0.931, 21.238], [-1.653, 3.684, 21.366], [-4.629, 5.06, 21.358], [-11.069, 2.403, 21.236], [-4.92, 2.237, 21.306], [-10.48, 5.232, 21.655], [-6.845, 3.866, 22.334], [-0.778, 0.718, 22.459], [-9.276, 3.061, 23.057], [-3.296, 1.015, 23.052], [-5.868, 0.694, 23.468], [-11.757, 3.829, 23.692]]}, "structure_relaxed_in_r2scan": {"lattice_angstrom": [[0.0, 5.667, 0.0], [-12.044, 0.0, 0.0], [-4.742, -0.323, 41.112]], "species": ["Pd", "La", "La", "Pd", "Pd", "Pd", "Pd", "Pd", "Pd", "Pd", "Pd", "Pd", "La", "La", "As", "As", "Al", "Pd", "As", "Pd", "Pd", "La", "Pd", "As", "As", "As", "Ga", "Ga", "Ga", "Al", "Al", "Al", "As", "As", "As", "Ga", "As", "Ga", "As", "Ga", "As", "Al", "Al", "Al", "As", "As", "As", "Ga", "As", "Ga", "As", "Ga", "As", "Al", "Al", "Al", "As", "As", "As", "Ga", "As", "Ga", "As", "Ga", "As", "Al", "Al", "Al", "As", "As", "As", "Ga", "As", "Ga", "As", "Ga", "As", "As", "As", "As", "Al", "Al", "Al", "Ga", "Ga", "Ga", "As", "As", "As", "As", "As", "Al", "As", "Al", "Al", "Pd", "Pd", "Pd", "Pd", "Ga", "As", "Pd", "La", "La", "As", "Pd", "Pd", "As", "Pd", "Ga", "Pd", "Pd", "Pd", "Pd", "Pd", "La", "La", "Pd", "Pd", "Pd", "Pd", "Pd", "Pd", "La", "La", "Pd", "Pd", "Pd", "Pd", "Pd", "Pd", "Pd", "Pd", "Pd", "Pd"], "cartesian_positions_angstrom": [[-3.668, 0.209, -17.216], [0.278, 4.078, -16.986], [-6.305, 1.245, -16.508], [-9.08, 5.494, -16.344], [-9.044, 2.63, -16.359], [-2.543, 2.866, -16.37], [-11.298, 1.299, -15.411], [-4.809, 4.051, -15.423], [-1.803, -0.172, -15.273], [-7.491, 3.994, -14.636], [-4.064, 1.422, -14.673], [-10.274, 3.987, -14.268], [-1.49, 2.632, -13.691], [-9.036, 1.49, -13.362], [-0.001, 5.509, -13.525], [-3.582, 5.023, -13.507], [-5.637, 2.783, -13.418], [-5.947, 0.036, -13.043], [-8.152, 4.451, -12.229], [-4.006, 1.596, -11.683], [-1.879, 5.359, -11.656], [-11.001, 4.238, -10.966], [-6.056, 3.556, -11.192], [-1.973, 2.887, -10.677], [-10.136, 1.436, -10.148], [-5.861, 1.416, -9.947], [-4.065, 5.013, -10.36], [-7.948, 5.786, -10.035], [-0.743, 0.747, -9.66], [-1.929, 2.823, -8.126], [-5.981, 2.866, -7.991], [-10.034, 2.778, -8.03], [-8.036, 4.251, -8.062], [-12.024, 4.286, -8.03], [-3.965, 4.225, -7.99], [-8.029, 0.0, -6.022], [-10.037, 1.422, -6.022], [-4.015, 0.0, -6.022], [-6.022, 1.422, -6.022], [0.0, 0.0, -6.022], [-2.007, 1.422, -6.022], [-10.037, 2.833, -4.015], [-6.022, 2.833, -4.015], [-2.007, 2.833, -4.015], [-8.029, 4.245, -4.015], [-4.015, 4.245, -4.015], [0.0, 4.245, -4.015], [-8.029, 0.0, -2.007], [-10.037, 1.422, -2.007], [-4.015, 0.0, -2.007], [-6.022, 1.422, -2.007], [0.0, 0.0, -2.007], [-2.007, 1.422, -2.007], [-10.037, 2.833, 0.0], [-6.022, 2.833, 0.0], [-2.007, 2.833, 0.0], [-8.029, 4.245, 0.0], [-4.015, 4.245, 0.0], [0.0, 4.245, 0.0], [-8.029, 0.0, 2.007], [-10.037, 1.422, 2.007], [-4.015, 0.0, 2.007], [-6.022, 1.422, 2.007], [0.0, 0.0, 2.007], [-2.007, 1.422, 2.007], [-10.037, 2.833, 4.015], [-6.022, 2.833, 4.015], [-2.007, 2.833, 4.015], [-8.029, 4.245, 4.015], [-4.015, 4.245, 4.015], [0.0, 4.245, 4.015], [-8.029, 0.0, 6.022], [-10.037, 1.422, 6.022], [-4.015, 0.0, 6.022], [-6.022, 1.422, 6.022], [0.0, 0.0, 6.022], [-2.007, 1.422, 6.022], [-12.045, 4.229, 7.998], [-8.031, 4.224, 8.004], [-4.026, 4.253, 8.028], [-10.035, 2.82, 8.038], [-2.014, 2.841, 8.041], [-6.031, 2.826, 8.052], [-4.058, 5.789, 9.953], [-12.028, 5.639, 9.987], [-8.013, 5.615, 10.006], [-10.012, 1.378, 10.045], [-1.98, 1.414, 10.074], [-6.084, 1.468, 10.11], [-4.17, 4.223, 11.831], [-11.983, 4.289, 11.998], [-2.039, 2.934, 12.024], [-8.1, 4.326, 12.126], [-10.104, 2.736, 12.131], [-6.11, 2.608, 12.366], [-10.051, 0.404, 13.101], [-2.95, 0.736, 13.211], [-7.367, 0.592, 13.668], [-3.235, 3.632, 14.11], [-5.141, 5.311, 14.152], [-10.951, 2.014, 14.722], [-5.388, 2.148, 14.783], [-0.455, 4.819, 14.918], [-8.225, 3.528, 15.082], [-1.812, 1.867, 15.116], [-3.482, 5.9, 16.011], [-9.348, 0.644, 15.985], [-6.943, 0.726, 16.253], [-5.724, 4.178, 16.7], [-3.38, 3.411, 16.682], [-11.689, 0.691, 17.124], [-1.851, 1.923, 17.904], [-7.747, 2.33, 17.894], [-8.012, 5.019, 18.008], [-1.698, 4.827, 17.972], [-10.973, 3.588, 18.428], [-4.88, 0.87, 18.608], [-3.695, 3.567, 19.203], [-9.764, 0.971, 19.157], [-6.28, 3.794, 19.603], [-0.198, 0.436, 19.798], [-2.659, 1.017, 20.37], [-8.836, 3.599, 20.262], [-7.766, 0.897, 21.226], [-1.65, 3.709, 21.401], [-4.659, 5.1, 21.312], [-11.067, 2.399, 21.227], [-4.848, 2.289, 21.342], [-10.467, 5.222, 21.693], [-6.848, 3.843, 22.304], [-0.77, 0.75, 22.451], [-9.264, 3.073, 23.021], [-3.291, 0.963, 23.06], [-5.869, 0.757, 23.457], [-11.721, 3.782, 23.739]]}}, {"contact_face": "(11-21)", "contact_strains_percent": [0.8, -6.3], "area_angstrom2": 91.0, "formula": "Al28As53Ga28La12Pd54", "electron_barrier_eV": 0.91, "hole_barrier_eV": 0.83, "interface_energy_J_per_m2": -0.01, "rough_electron_barriers_at_the_semiconductors_upper_and_lower_faces_from_the_field_in_its_middle_eV": [0.84, 0.99], "depth_of_the_deepest_atom_whose_bonding_differs_from_the_bulks_angstrom": 4.1, "k_mesh": [4, 2, 1], "largest_force_eV_per_angstrom": 0.092, "relaxation_settled": true, "thickest_mixed_layer_angstrom": 3.8, "contact_atoms": 66, "contact_atoms_over_3.6_angstrom_from_the_semiconductors": 25, "structure_from_the_learned_potential": {"lattice_angstrom": [[4.015, 5.667, 0.0], [-12.044, 5.667, 0.0], [-3.648, -1.216, 39.441]], "species": ["La", "La", "Pd", "Pd", "Pd", "Pd", "Pd", "Pd", "Pd", "Pd", "Al", "Al", "As", "As", "As", "La", "La", "Al", "Pd", "Pd", "Pd", "Pd", "Pd", "Pd", "Pd", "Ga", "Al", "As", "Pd", "As", "Ga", "Ga", "As", "As", "Pd", "Ga", "Al", "Al", "Al", "Al", "As", "As", "As", "As", "Ga", "As", "Ga", "As", "Ga", "As", "Ga", "As", "Al", "Al", "Al", "Al", "As", "As", "As", "As", "Ga", "As", "Ga", "As", "Ga", "As", "Ga", "As", "Al", "Al", "Al", "Al", "As", "As", "As", "As", "Ga", "As", "Ga", "As", "Ga", "As", "Ga", "As", "Al", "Al", "Al", "Al", "As", "As", "As", "As", "Ga", "As", "Ga", "As", "Ga", "As", "Ga", "As", "As", "As", "As", "As", "Al", "Al", "Al", "Al", "Ga", "Ga", "Ga", "Ga", "As", "As", "As", "As", "As", "As", "Al", "As", "Al", "Al", "As", "Al", "Pd", "Pd", "La", "Ga", "Pd", "Pd", "Pd", "Ga", "Pd", "As", "La", "As", "Pd", "Ga", "Ga", "Pd", "Pd", "Pd", "Pd", "Pd", "Pd", "Pd", "Pd", "La", "La", "Pd", "Pd", "Pd", "Pd", "La", "La", "Pd", "Pd", "Pd", "Pd", "Pd", "Pd", "Pd", "Pd", "Pd", "Pd", "La", "La", "Pd", "Pd", "Pd", "Pd", "Pd", "Pd", "Pd", "Pd"], "cartesian_positions_angstrom": [[-5.114, 2.902, -15.843], [-11.074, 5.835, -15.683], [-9.171, 8.171, -15.441], [-6.487, 8.504, -15.385], [-3.051, 5.436, -15.469], [0.22, 3.069, -15.239], [-2.215, 1.823, -15.193], [-5.799, 5.793, -15.188], [-8.291, 4.59, -15.23], [-0.35, 5.919, -14.902], [-1.738, 4.058, -13.965], [-7.842, 6.787, -13.938], [-6.464, 4.166, -13.369], [-0.586, 1.755, -13.217], [-6.916, 9.593, -13.26], [-4.422, 7.456, -13.206], [1.963, 4.538, -13.131], [-3.602, 1.915, -12.99], [-10.19, 7.306, -12.889], [-4.014, 4.404, -12.904], [-8.799, 4.938, -12.293], [-1.325, 5.915, -12.279], [-7.863, 8.031, -11.568], [-1.746, 3.266, -11.54], [-6.154, 5.463, -11.301], [-6.926, 10.381, -10.689], [-3.718, 9.187, -10.568], [-2.399, 7.164, -10.24], [-4.013, 2.092, -10.525], [-10.172, 7.672, -10.344], [-3.696, 4.89, -10.478], [0.106, 5.101, -10.382], [-5.765, 7.618, -10.2], [-1.672, 1.315, -10.052], [2.654, 4.566, -10.176], [-8.306, 6.051, -9.971], [-1.958, 8.42, -8.095], [-2.013, 2.737, -8.055], [-10.064, 8.602, -8.0], [-6.023, 8.524, -7.964], [-3.999, 4.199, -8.083], [-8.014, 4.298, -8.046], [-0.084, 4.264, -8.026], [-7.977, 9.94, -8.008], [-8.029, 5.667, -6.022], [-6.022, 7.089, -6.022], [-4.015, 5.667, -6.022], [-2.007, 7.089, -6.022], [4.015, 5.667, -6.022], [-10.037, 7.089, -6.022], [0.0, 5.667, -6.022], [-2.007, 1.422, -6.022], [-6.022, 8.5, -4.015], [-6.022, 2.833, -4.015], [2.007, 2.833, -4.015], [-2.007, 2.833, -4.015], [-8.029, 4.245, -4.015], [-4.015, 4.245, -4.015], [-8.029, 9.911, -4.015], [0.0, 4.245, -4.015], [-8.029, 5.667, -2.007], [-6.022, 7.089, -2.007], [-4.015, 5.667, -2.007], [-2.007, 7.089, -2.007], [4.015, 5.667, -2.007], [-10.037, 7.089, -2.007], [0.0, 5.667, -2.007], [-2.007, 1.422, -2.007], [-6.022, 8.5, 0.0], [-6.022, 2.833, 0.0], [-10.037, 8.5, 0.0], [-2.007, 2.833, 0.0], [-8.029, 4.245, 0.0], [-4.015, 4.245, 0.0], [-8.029, 9.911, 0.0], [0.0, 4.245, 0.0], [-8.029, 5.667, 2.007], [-6.022, 7.089, 2.007], [-4.015, 5.667, 2.007], [-2.007, 7.089, 2.007], [4.015, 5.667, 2.007], [-10.037, 7.089, 2.007], [0.0, 5.667, 2.007], [-2.007, 1.422, 2.007], [-6.022, 8.5, 4.015], [-6.022, 2.833, 4.015], [-10.037, 8.5, 4.015], [-2.007, 2.833, 4.015], [-8.029, 4.245, 4.015], [-4.015, 4.245, 4.015], [-8.029, 9.911, 4.015], [0.0, 4.245, 4.015], [-8.029, 5.667, 6.022], [-6.022, 7.089, 6.022], [-4.015, 5.667, 6.022], [-2.007, 7.089, 6.022], [4.015, 5.667, 6.022], [-10.037, 7.089, 6.022], [0.0, 5.667, 6.022], [-2.007, 1.422, 6.022], [-8.011, 9.914, 7.995], [-0.005, 4.216, 8.018], [-8.034, 4.218, 8.015], [-4.042, 4.234, 8.054], [-10.024, 8.519, 8.02], [-2.035, 2.84, 8.022], [-2.015, 8.473, 8.049], [-6.016, 8.477, 8.058], [-8.057, 11.521, 9.818], [-8.012, 5.647, 9.984], [0.028, 5.607, 10.029], [-4.038, 5.606, 10.095], [-2.071, 1.478, 10.062], [-2.004, 7.012, 10.075], [-9.99, 7.124, 10.078], [-6.024, 7.051, 10.095], [-7.957, 10.082, 11.786], [-8.072, 4.208, 11.955], [-9.972, 8.746, 11.972], [-0.176, 4.146, 12.078], [-2.034, 8.532, 12.087], [-6.096, 8.418, 12.143], [-4.067, 4.373, 12.255], [-2.161, 2.565, 12.322], [-2.078, 6.207, 12.73], [0.645, 6.129, 13.323], [-9.961, 5.907, 13.573], [2.788, 5.105, 13.925], [-8.092, 8.495, 13.966], [-4.858, 5.95, 14.285], [1.088, 3.245, 14.286], [-6.919, 4.27, 14.433], [-1.319, 1.82, 14.557], [-5.583, 8.452, 14.66], [-4.292, 2.76, 14.947], [-2.46, 6.328, 15.079], [-7.576, 11.263, 15.687], [-7.163, 6.666, 15.614], [-1.007, 4.022, 15.637], [-8.782, 4.727, 16.174], [-9.426, 7.46, 16.246], [-3.209, 4.727, 16.828], [-6.008, 4.882, 16.845], [-6.977, 8.836, 16.89], [-0.734, 6.023, 17.02], [0.138, 2.328, 17.007], [-2.462, 1.947, 17.073], [2.085, 4.654, 17.215], [-4.011, 7.641, 17.337], [-10.581, 5.76, 18.13], [-4.77, 2.846, 18.074], [-8.141, 9.464, 19.326], [-2.1, 6.561, 19.424], [-1.566, 3.766, 19.456], [-7.782, 6.57, 19.111], [0.541, 6.609, 19.363], [-5.48, 9.338, 19.199], [-10.498, 8.112, 19.318], [-4.456, 5.216, 19.252], [-0.77, 0.976, 19.341], [-6.825, 3.88, 19.375], [1.768, 4.737, 20.683], [-4.224, 7.527, 20.624], [0.186, 2.702, 21.723], [-5.947, 5.584, 21.492], [-5.077, 2.85, 21.714], [-11.108, 5.568, 21.61], [-3.219, 5.386, 21.833], [-9.171, 8.261, 21.713], [-2.263, 1.569, 21.696], [-8.324, 4.315, 21.683], [-0.546, 5.686, 21.763], [-6.568, 8.412, 21.595], [-1.725, 3.728, 23.284], [-7.782, 6.51, 23.151]]}, "structure_relaxed_in_r2scan": {"lattice_angstrom": [[4.015, 5.667, 0.0], [-12.044, 5.667, 0.0], [-3.601, -1.195, 39.491]], "species": ["La", "La", "Pd", "Pd", "Pd", "Pd", "Pd", "Pd", "Pd", "Pd", "Al", "Al", "As", "As", "As", "La", "La", "Al", "Pd", "Pd", "Pd", "Pd", "Pd", "Pd", "Pd", "Ga", "Al", "As", "Pd", "As", "Ga", "Ga", "As", "As", "Pd", "Ga", "Al", "Al", "Al", "Al", "As", "As", "As", "As", "Ga", "As", "Ga", "As", "Ga", "As", "Ga", "As", "Al", "Al", "Al", "Al", "As", "As", "As", "As", "Ga", "As", "Ga", "As", "Ga", "As", "Ga", "As", "Al", "Al", "Al", "Al", "As", "As", "As", "As", "Ga", "As", "Ga", "As", "Ga", "As", "Ga", "As", "Al", "Al", "Al", "Al", "As", "As", "As", "As", "Ga", "As", "Ga", "As", "Ga", "As", "Ga", "As", "As", "As", "As", "As", "Al", "Al", "Al", "Al", "Ga", "Ga", "Ga", "Ga", "As", "As", "As", "As", "As", "As", "Al", "As", "Al", "Al", "As", "Al", "Pd", "Pd", "La", "Ga", "Pd", "Pd", "Pd", "Ga", "Pd", "As", "La", "As", "Pd", "Ga", "Ga", "Pd", "Pd", "Pd", "Pd", "Pd", "Pd", "Pd", "Pd", "La", "La", "Pd", "Pd", "Pd", "Pd", "La", "La", "Pd", "Pd", "Pd", "Pd", "Pd", "Pd", "Pd", "Pd", "Pd", "Pd", "La", "La", "Pd", "Pd", "Pd", "Pd", "Pd", "Pd", "Pd", "Pd"], "cartesian_positions_angstrom": [[-5.121, 2.937, -15.934], [-11.046, 5.837, -15.716], [-9.181, 8.224, -15.474], [-6.478, 8.536, -15.408], [-3.084, 5.446, -15.479], [0.191, 3.106, -15.347], [-2.234, 1.826, -15.287], [-5.819, 5.83, -15.289], [-8.264, 4.575, -15.348], [-0.371, 5.906, -15.0], [-1.754, 4.034, -14.012], [-7.848, 6.798, -14.004], [-6.402, 4.253, -13.432], [-0.57, 1.784, -13.303], [-6.96, 9.582, -13.248], [-4.33, 7.446, -13.297], [1.942, 4.535, -13.155], [-3.671, 1.919, -13.138], [-10.17, 7.296, -12.949], [-3.981, 4.392, -12.866], [-8.753, 4.892, -12.4], [-1.372, 5.91, -12.392], [-7.848, 7.882, -11.579], [-1.715, 3.326, -11.53], [-6.195, 5.477, -11.317], [-6.818, 10.121, -10.649], [-3.702, 9.154, -10.572], [-2.318, 7.181, -10.224], [-3.934, 1.911, -10.685], [-10.216, 7.816, -10.442], [-3.645, 4.929, -10.46], [0.044, 4.961, -10.412], [-5.714, 7.582, -10.174], [-1.583, 1.343, -10.068], [2.694, 4.563, -10.225], [-8.577, 5.942, -10.052], [-1.976, 8.456, -8.085], [-1.997, 2.73, -8.061], [-10.071, 8.584, -8.004], [-6.02, 8.524, -7.953], [-3.988, 4.198, -8.08], [-8.034, 4.317, -8.045], [-0.081, 4.262, -8.002], [-8.006, 9.906, -7.988], [-8.029, 5.667, -6.022], [-6.022, 7.089, -6.022], [-4.015, 5.667, -6.022], [-2.007, 7.089, -6.022], [4.015, 5.667, -6.022], [-10.037, 7.089, -6.022], [0.0, 5.667, -6.022], [-2.007, 1.422, -6.022], [-6.022, 8.5, -4.015], [-6.022, 2.833, -4.015], [2.007, 2.833, -4.015], [-2.007, 2.833, -4.015], [-8.029, 4.245, -4.015], [-4.015, 4.245, -4.015], [-8.029, 9.911, -4.015], [0.0, 4.245, -4.015], [-8.029, 5.667, -2.007], [-6.022, 7.089, -2.007], [-4.015, 5.667, -2.007], [-2.007, 7.089, -2.007], [4.015, 5.667, -2.007], [-10.037, 7.089, -2.007], [0.0, 5.667, -2.007], [-2.007, 1.422, -2.007], [-6.022, 8.5, 0.0], [-6.022, 2.833, 0.0], [-10.037, 8.5, 0.0], [-2.007, 2.833, 0.0], [-8.029, 4.245, 0.0], [-4.015, 4.245, 0.0], [-8.029, 9.911, 0.0], [0.0, 4.245, 0.0], [-8.029, 5.667, 2.007], [-6.022, 7.089, 2.007], [-4.015, 5.667, 2.007], [-2.007, 7.089, 2.007], [4.015, 5.667, 2.007], [-10.037, 7.089, 2.007], [0.0, 5.667, 2.007], [-2.007, 1.422, 2.007], [-6.022, 8.5, 4.015], [-6.022, 2.833, 4.015], [-10.037, 8.5, 4.015], [-2.007, 2.833, 4.015], [-8.029, 4.245, 4.015], [-4.015, 4.245, 4.015], [-8.029, 9.911, 4.015], [0.0, 4.245, 4.015], [-8.029, 5.667, 6.022], [-6.022, 7.089, 6.022], [-4.015, 5.667, 6.022], [-2.007, 7.089, 6.022], [4.015, 5.667, 6.022], [-10.037, 7.089, 6.022], [0.0, 5.667, 6.022], [-2.007, 1.422, 6.022], [-8.02, 9.931, 8.004], [-0.009, 4.22, 8.009], [-8.034, 4.218, 8.009], [-4.04, 4.221, 8.024], [-10.028, 8.523, 8.022], [-2.032, 2.827, 8.033], [-2.019, 8.465, 8.063], [-6.03, 8.485, 8.058], [-8.059, 11.512, 9.863], [-8.028, 5.64, 9.986], [0.024, 5.601, 10.039], [-4.046, 5.59, 10.058], [-2.08, 1.48, 10.08], [-2.013, 6.992, 10.074], [-9.997, 7.124, 10.061], [-6.031, 7.038, 10.063], [-7.916, 9.972, 11.766], [-8.08, 4.162, 11.938], [-9.972, 8.724, 11.971], [-0.157, 4.108, 12.063], [-2.047, 8.509, 12.143], [-6.01, 8.238, 12.212], [-4.112, 4.412, 12.242], [-2.186, 2.6, 12.352], [-2.069, 6.186, 12.686], [0.676, 6.115, 13.269], [-9.966, 5.824, 13.57], [2.819, 5.098, 13.897], [-8.105, 8.403, 13.926], [-4.959, 6.216, 13.978], [1.085, 3.258, 14.304], [-6.872, 4.312, 14.38], [-1.328, 1.82, 14.558], [-5.63, 8.514, 14.754], [-4.289, 2.758, 14.964], [-2.477, 6.291, 15.055], [-7.602, 11.281, 15.689], [-7.149, 6.682, 15.673], [-1.065, 4.045, 15.623], [-8.728, 4.762, 16.186], [-9.404, 7.482, 16.25], [-3.256, 4.744, 16.85], [-6.004, 4.859, 16.853], [-6.959, 8.894, 16.907], [-0.795, 6.075, 17.032], [0.141, 2.336, 16.966], [-2.458, 1.961, 17.093], [2.011, 4.682, 17.184], [-3.951, 7.675, 17.344], [-10.571, 5.8, 18.104], [-4.735, 2.863, 18.133], [-8.162, 9.5, 19.285], [-2.097, 6.562, 19.447], [-1.538, 3.783, 19.454], [-7.741, 6.611, 19.194], [0.551, 6.544, 19.353], [-5.5, 9.388, 19.229], [-10.528, 8.158, 19.309], [-4.5, 5.27, 19.242], [-0.78, 0.992, 19.299], [-6.845, 3.901, 19.355], [1.848, 4.761, 20.761], [-4.234, 7.55, 20.632], [0.224, 2.76, 21.758], [-5.88, 5.557, 21.569], [-5.058, 2.838, 21.622], [-11.11, 5.625, 21.573], [-3.175, 5.378, 21.78], [-9.154, 8.196, 21.657], [-2.213, 1.62, 21.677], [-8.289, 4.354, 21.669], [-0.493, 5.705, 21.777], [-6.56, 8.497, 21.62], [-1.69, 3.771, 23.294], [-7.745, 6.532, 23.149]]}}, {"contact_face": "(10-10)", "contact_strains_percent": [-0.3, -4.5], "area_angstrom2": 91.0, "formula": "Al28As60Ga33La16Pd66", "electron_barrier_eV": 1.06, "hole_barrier_eV": 0.68, "interface_energy_J_per_m2": 0.26, "k_mesh": [4, 2, 1], "largest_force_eV_per_angstrom": 0.056, "relaxation_settled": true, "thickest_mixed_layer_angstrom": 1.5, "contact_atoms": 82, "contact_atoms_over_3.6_angstrom_from_the_semiconductors": 58, "structure_from_the_learned_potential": {"lattice_angstrom": [[4.015, 5.667, 0.0], [-12.044, 5.667, 0.0], [-1.503, 0.498, 46.735]], "species": ["Pd", "Pd", "Pd", "Pd", "Pd", "Pd", "Pd", "Pd", "Pd", "Pd", "Pd", "Pd", "Pd", "Pd", "Pd", "Pd", "La", "La", "La", "La", "Pd", "Pd", "Pd", "Pd", "Pd", "As", "Ga", "As", "Ga", "As", "As", "Ga", "Ga", "Al", "Al", "Al", "As", "As", "As", "Al", "As", "As", "As", "As", "As", "Ga", "Ga", "Ga", "Ga", "Al", "Al", "Al", "Al", "As", "As", "As", "As", "Ga", "As", "Ga", "As", "Ga", "As", "Ga", "As", "Al", "Al", "Al", "Al", "As", "As", "As", "As", "Ga", "As", "Ga", "As", "Ga", "As", "Ga", "As", "Al", "Al", "Al", "Al", "As", "As", "As", "As", "Ga", "As", "Ga", "As", "Ga", "As", "Ga", "As", "Al", "Al", "Al", "Al", "As", "As", "As", "As", "Ga", "As", "Ga", "As", "Ga", "As", "Ga", "As", "As", "As", "As", "As", "Al", "Al", "Al", "Al", "Ga", "Ga", "Ga", "Ga", "As", "As", "As", "As", "As", "As", "Al", "As", "As", "Al", "Al", "Al", "Pd", "Ga", "As", "Ga", "As", "Ga", "As", "As", "Ga", "Ga", "Pd", "Pd", "Pd", "Pd", "La", "La", "La", "La", "Pd", "Pd", "Pd", "Pd", "Pd", "Pd", "Pd", "Pd", "Pd", "Pd", "Pd", "Pd", "Pd", "Pd", "Pd", "Pd", "La", "La", "La", "La", "Pd", "Pd", "Pd", "Pd", "Pd", "Pd", "Pd", "Pd", "Pd", "Pd", "Pd", "Pd", "Pd", "Pd", "Pd", "Pd", "Pd", "Pd", "Pd", "Pd", "La", "La", "La", "La", "Pd", "Pd", "Pd", "Pd"], "cartesian_positions_angstrom": [[-5.552, 5.642, -19.535], [-0.264, 7.128, -19.472], [0.547, 2.824, -19.363], [-6.36, 9.916, -19.294], [-6.174, 3.133, -18.628], [1.442, 5.27, -18.582], [-7.189, 7.456, -18.463], [-3.638, 4.025, -18.543], [-0.086, 0.31, -18.398], [-9.684, 6.806, -18.428], [-1.107, 4.714, -18.446], [-4.646, 8.04, -18.468], [-1.855, 2.183, -17.921], [-8.018, 4.884, -17.756], [-8.891, 9.234, -17.413], [-2.842, 6.429, -17.417], [-5.424, 5.525, -16.646], [-0.298, 7.306, -16.531], [0.552, 2.779, -16.327], [-6.34, 9.744, -16.213], [2.378, 5.784, -16.026], [-8.285, 6.947, -15.949], [-3.198, 8.778, -15.879], [-2.351, 4.218, -15.849], [-9.09, 9.234, -14.481], [-2.07, 2.063, -14.406], [-7.642, 5.098, -14.275], [-5.957, 7.112, -14.221], [-0.455, 5.228, -14.296], [-9.915, 6.782, -14.053], [-2.054, 7.441, -14.058], [-3.638, 5.579, -14.031], [3.809, 5.936, -14.007], [-10.039, 8.451, -12.147], [-5.999, 8.45, -12.126], [-2.022, 2.818, -12.044], [-8.022, 9.918, -12.09], [-0.012, 4.215, -12.058], [-8.02, 4.222, -12.007], [-1.971, 8.565, -11.922], [-3.973, 4.289, -11.963], [-10.044, 7.105, -10.076], [-6.034, 7.111, -10.062], [-2.01, 1.381, -10.064], [-1.967, 7.081, -9.993], [-8.044, 5.686, -10.049], [0.007, 5.624, -10.04], [-8.022, 11.332, -10.026], [-4.003, 5.71, -9.995], [-2.012, 2.816, -8.048], [-10.04, 8.486, -8.042], [-6.017, 8.503, -8.038], [-1.997, 8.513, -8.013], [-8.026, 4.253, -8.039], [-8.032, 9.9, -8.032], [-0.001, 4.221, -8.026], [-4.006, 4.25, -8.019], [-8.029, 5.667, -6.022], [-6.022, 7.089, -6.022], [-4.015, 5.667, -6.022], [-2.007, 7.089, -6.022], [4.015, 5.667, -6.022], [-10.037, 7.089, -6.022], [0.0, 5.667, -6.022], [-2.007, 1.422, -6.022], [-6.022, 8.5, -4.015], [-6.022, 2.833, -4.015], [2.007, 2.833, -4.015], [-2.007, 2.833, -4.015], [-8.029, 4.245, -4.015], [-4.015, 4.245, -4.015], [-8.029, 9.911, -4.015], [0.0, 4.245, -4.015], [-8.029, 5.667, -2.007], [-6.022, 7.089, -2.007], [-4.015, 5.667, -2.007], [-2.007, 7.089, -2.007], [4.015, 5.667, -2.007], [-10.037, 7.089, -2.007], [0.0, 5.667, -2.007], [-2.007, 1.422, -2.007], [-6.022, 8.5, 0.0], [-6.022, 2.833, 0.0], [-10.037, 8.5, 0.0], [-2.007, 2.833, 0.0], [-8.029, 4.245, 0.0], [-4.015, 4.245, 0.0], [-8.029, 9.911, 0.0], [0.0, 4.245, 0.0], [-8.029, 5.667, 2.007], [-6.022, 7.089, 2.007], [-4.015, 5.667, 2.007], [-2.007, 7.089, 2.007], [4.015, 5.667, 2.007], [-10.037, 7.089, 2.007], [0.0, 5.667, 2.007], [-2.007, 1.422, 2.007], [-6.022, 8.5, 4.015], [-6.022, 2.833, 4.015], [-10.037, 8.5, 4.015], [-2.007, 2.833, 4.015], [-8.029, 4.245, 4.015], [-4.015, 4.245, 4.015], [-8.029, 9.911, 4.015], [0.0, 4.245, 4.015], [-8.029, 5.667, 6.022], [-6.022, 7.089, 6.022], [-4.015, 5.667, 6.022], [-2.007, 7.089, 6.022], [4.015, 5.667, 6.022], [-10.037, 7.089, 6.022], [0.0, 5.667, 6.022], [-2.007, 1.422, 6.022], [-8.033, 4.251, 8.005], [-0.008, 4.22, 8.015], [-8.022, 9.902, 8.036], [-4.027, 4.232, 8.043], [-2.026, 2.832, 8.015], [-6.006, 8.494, 8.031], [-2.023, 8.488, 8.05], [-10.035, 8.488, 8.061], [-8.016, 5.695, 9.98], [-0.028, 5.644, 9.997], [-8.032, 11.368, 10.01], [-4.011, 5.632, 10.069], [-2.031, 1.397, 9.998], [-5.994, 7.067, 10.033], [-2.022, 7.066, 10.081], [-10.045, 7.116, 10.12], [-7.965, 4.283, 11.928], [-8.029, 9.909, 11.966], [-5.974, 8.603, 11.923], [-0.043, 4.261, 12.051], [-4.002, 4.16, 12.075], [-2.005, 2.731, 12.028], [-2.029, 8.463, 12.104], [-10.028, 8.496, 12.2], [-9.05, 5.773, 13.514], [-0.256, 5.889, 13.928], [-1.942, 1.166, 14.007], [-7.756, 10.484, 14.337], [-5.727, 8.095, 14.284], [-4.087, 4.928, 14.415], [-2.133, 7.574, 14.421], [-10.031, 7.694, 14.594], [-6.924, 5.992, 14.734], [-0.915, 3.304, 14.969], [-1.845, 5.404, 15.826], [-7.707, 8.404, 15.86], [-0.134, 1.097, 15.897], [-6.049, 3.99, 15.94], [-9.486, 5.163, 16.508], [-3.563, 2.438, 16.553], [1.638, 4.28, 16.564], [-4.392, 6.996, 16.688], [-7.001, 6.122, 17.426], [-0.953, 3.331, 17.527], [-7.918, 10.408, 17.896], [-1.898, 7.589, 17.975], [-8.724, 7.851, 18.485], [-3.729, 9.401, 18.543], [2.308, 6.574, 18.501], [-2.696, 5.039, 18.56], [-0.181, 5.714, 18.629], [0.784, 1.633, 18.611], [-5.257, 4.486, 18.7], [-6.228, 8.512, 18.664], [-9.553, 5.434, 19.484], [-3.495, 2.605, 19.506], [1.714, 4.059, 19.498], [-4.305, 6.908, 19.606], [-6.941, 6.167, 20.958], [-7.929, 10.425, 21.121], [-0.884, 3.338, 20.985], [-1.893, 7.602, 21.146], [-4.912, 9.028, 21.045], [-9.91, 7.589, 21.01], [1.167, 6.17, 21.021], [-3.843, 4.754, 21.041], [-9.383, 5.485, 22.593], [1.584, 4.032, 22.611], [-3.362, 2.625, 22.578], [-4.442, 6.872, 22.629], [-3.65, 9.359, 23.424], [-8.667, 7.952, 23.412], [2.365, 6.524, 23.457], [-2.649, 5.094, 23.432], [-5.158, 4.377, 23.368], [-6.162, 8.684, 23.439], [0.872, 1.542, 23.42], [-0.145, 5.827, 23.409], [-6.885, 6.193, 24.204], [-7.961, 10.42, 24.258], [-0.842, 3.336, 24.229], [-1.929, 7.563, 24.25], [-4.409, 6.894, 25.895], [-9.475, 5.438, 25.743], [1.616, 4.046, 25.882], [-3.358, 2.63, 25.703], [-6.337, 4.065, 25.753], [-7.435, 8.33, 25.815], [-0.352, 1.206, 25.864], [-1.403, 5.431, 25.805]]}, "structure_relaxed_in_r2scan": {"lattice_angstrom": [[4.015, 5.667, 0.0], [-12.044, 5.667, 0.0], [-1.472, 0.508, 46.74]], "species": ["Pd", "Pd", "Pd", "Pd", "Pd", "Pd", "Pd", "Pd", "Pd", "Pd", "Pd", "Pd", "Pd", "Pd", "Pd", "Pd", "La", "La", "La", "La", "Pd", "Pd", "Pd", "Pd", "Pd", "As", "Ga", "As", "Ga", "As", "As", "Ga", "Ga", "Al", "Al", "Al", "As", "As", "As", "Al", "As", "As", "As", "As", "As", "Ga", "Ga", "Ga", "Ga", "Al", "Al", "Al", "Al", "As", "As", "As", "As", "Ga", "As", "Ga", "As", "Ga", "As", "Ga", "As", "Al", "Al", "Al", "Al", "As", "As", "As", "As", "Ga", "As", "Ga", "As", "Ga", "As", "Ga", "As", "Al", "Al", "Al", "Al", "As", "As", "As", "As", "Ga", "As", "Ga", "As", "Ga", "As", "Ga", "As", "Al", "Al", "Al", "Al", "As", "As", "As", "As", "Ga", "As", "Ga", "As", "Ga", "As", "Ga", "As", "As", "As", "As", "As", "Al", "Al", "Al", "Al", "Ga", "Ga", "Ga", "Ga", "As", "As", "As", "As", "As", "As", "Al", "As", "As", "Al", "Al", "Al", "Pd", "Ga", "As", "Ga", "As", "Ga", "As", "As", "Ga", "Ga", "Pd", "Pd", "Pd", "Pd", "La", "La", "La", "La", "Pd", "Pd", "Pd", "Pd", "Pd", "Pd", "Pd", "Pd", "Pd", "Pd", "Pd", "Pd", "Pd", "Pd", "Pd", "Pd", "La", "La", "La", "La", "Pd", "Pd", "Pd", "Pd", "Pd", "Pd", "Pd", "Pd", "Pd", "Pd", "Pd", "Pd", "Pd", "Pd", "Pd", "Pd", "Pd", "Pd", "Pd", "Pd", "La", "La", "La", "La", "Pd", "Pd", "Pd", "Pd"], "cartesian_positions_angstrom": [[-5.539, 5.64, -19.569], [-0.273, 7.124, -19.481], [0.531, 2.832, -19.384], [-6.401, 9.904, -19.288], [-6.168, 3.138, -18.619], [1.44, 5.273, -18.583], [-7.183, 7.424, -18.461], [-3.639, 4.032, -18.585], [-0.09, 0.33, -18.391], [-9.695, 6.819, -18.474], [-1.105, 4.728, -18.418], [-4.65, 8.027, -18.491], [-1.87, 2.198, -17.915], [-8.06, 4.86, -17.784], [-8.872, 9.241, -17.444], [-2.862, 6.427, -17.419], [-5.463, 5.513, -16.66], [-0.306, 7.31, -16.53], [0.54, 2.811, -16.316], [-6.329, 9.671, -16.195], [2.418, 5.818, -16.057], [-8.402, 6.93, -16.014], [-3.176, 8.764, -15.883], [-2.419, 4.208, -15.867], [-9.05, 9.247, -14.484], [-2.076, 2.055, -14.389], [-7.66, 5.146, -14.263], [-5.896, 7.041, -14.175], [-0.444, 5.263, -14.284], [-9.917, 6.796, -14.028], [-2.027, 7.41, -14.027], [-3.645, 5.581, -14.021], [3.811, 5.943, -14.017], [-10.037, 8.475, -12.145], [-5.984, 8.427, -12.116], [-1.997, 2.832, -12.031], [-8.008, 9.896, -12.096], [-0.003, 4.248, -12.044], [-8.018, 4.214, -12.002], [-1.965, 8.561, -11.913], [-3.962, 4.28, -11.95], [-10.041, 7.109, -10.082], [-6.029, 7.098, -10.047], [-2.004, 1.387, -10.053], [-1.968, 7.083, -9.98], [-8.044, 5.689, -10.049], [0.01, 5.64, -10.027], [-8.018, 11.337, -10.037], [-3.998, 5.71, -9.99], [-2.004, 2.824, -8.043], [-10.038, 8.49, -8.044], [-6.018, 8.503, -8.036], [-2.0, 8.519, -8.009], [-8.03, 4.261, -8.039], [-8.028, 9.908, -8.035], [0.005, 4.234, -8.02], [-4.004, 4.254, -8.015], [-8.029, 5.667, -6.022], [-6.022, 7.089, -6.022], [-4.015, 5.667, -6.022], [-2.007, 7.089, -6.022], [4.015, 5.667, -6.022], [-10.037, 7.089, -6.022], [0.0, 5.667, -6.022], [-2.007, 1.422, -6.022], [-6.022, 8.5, -4.015], [-6.022, 2.833, -4.015], [2.007, 2.833, -4.015], [-2.007, 2.833, -4.015], [-8.029, 4.245, -4.015], [-4.015, 4.245, -4.015], [-8.029, 9.911, -4.015], [0.0, 4.245, -4.015], [-8.029, 5.667, -2.007], [-6.022, 7.089, -2.007], [-4.015, 5.667, -2.007], [-2.007, 7.089, -2.007], [4.015, 5.667, -2.007], [-10.037, 7.089, -2.007], [0.0, 5.667, -2.007], [-2.007, 1.422, -2.007], [-6.022, 8.5, 0.0], [-6.022, 2.833, 0.0], [-10.037, 8.5, 0.0], [-2.007, 2.833, 0.0], [-8.029, 4.245, 0.0], [-4.015, 4.245, 0.0], [-8.029, 9.911, 0.0], [0.0, 4.245, 0.0], [-8.029, 5.667, 2.007], [-6.022, 7.089, 2.007], [-4.015, 5.667, 2.007], [-2.007, 7.089, 2.007], [4.015, 5.667, 2.007], [-10.037, 7.089, 2.007], [0.0, 5.667, 2.007], [-2.007, 1.422, 2.007], [-6.022, 8.5, 4.015], [-6.022, 2.833, 4.015], [-10.037, 8.5, 4.015], [-2.007, 2.833, 4.015], [-8.029, 4.245, 4.015], [-4.015, 4.245, 4.015], [-8.029, 9.911, 4.015], [0.0, 4.245, 4.015], [-8.029, 5.667, 6.022], [-6.022, 7.089, 6.022], [-4.015, 5.667, 6.022], [-2.007, 7.089, 6.022], [4.015, 5.667, 6.022], [-10.037, 7.089, 6.022], [0.0, 5.667, 6.022], [-2.007, 1.422, 6.022], [-8.034, 4.258, 8.007], [-0.01, 4.23, 7.999], [-8.027, 9.909, 8.031], [-4.03, 4.244, 8.035], [-2.03, 2.838, 8.014], [-6.012, 8.499, 8.029], [-2.026, 8.496, 8.046], [-10.04, 8.492, 8.057], [-8.025, 5.691, 9.992], [-0.045, 5.657, 9.973], [-8.045, 11.368, 10.003], [-4.013, 5.646, 10.051], [-2.041, 1.401, 9.993], [-6.003, 7.068, 10.024], [-2.033, 7.085, 10.073], [-10.056, 7.11, 10.106], [-7.993, 4.298, 11.958], [-8.059, 9.89, 11.945], [-5.998, 8.593, 11.931], [-0.068, 4.256, 11.986], [-4.019, 4.184, 12.05], [-2.034, 2.734, 12.03], [-2.033, 8.478, 12.113], [-10.064, 8.506, 12.18], [-9.021, 5.846, 13.538], [-0.276, 5.861, 13.874], [-1.955, 1.136, 13.982], [-7.774, 10.479, 14.312], [-5.686, 8.098, 14.292], [-4.069, 4.942, 14.399], [-2.126, 7.547, 14.428], [-10.079, 7.77, 14.581], [-6.9, 6.017, 14.796], [-0.836, 3.236, 15.0], [-1.777, 5.367, 15.826], [-7.687, 8.409, 15.895], [-0.166, 1.033, 15.963], [-6.064, 3.972, 15.956], [-9.499, 5.166, 16.507], [-3.559, 2.453, 16.546], [1.655, 4.292, 16.601], [-4.376, 6.981, 16.7], [-6.994, 6.136, 17.428], [-0.949, 3.314, 17.538], [-7.893, 10.396, 17.921], [-1.877, 7.587, 17.964], [-8.734, 7.85, 18.501], [-3.73, 9.384, 18.512], [2.308, 6.557, 18.515], [-2.712, 5.039, 18.519], [-0.19, 5.702, 18.666], [0.782, 1.631, 18.657], [-5.264, 4.49, 18.714], [-6.225, 8.497, 18.711], [-9.513, 5.433, 19.492], [-3.479, 2.609, 19.503], [1.707, 4.058, 19.543], [-4.282, 6.911, 19.626], [-6.922, 6.18, 20.963], [-7.916, 10.422, 21.113], [-0.885, 3.322, 20.982], [-1.872, 7.599, 21.13], [-4.89, 9.03, 21.043], [-9.912, 7.578, 21.016], [1.175, 6.186, 21.024], [-3.818, 4.755, 21.033], [-9.367, 5.485, 22.596], [1.581, 4.03, 22.619], [-3.357, 2.629, 22.596], [-4.439, 6.871, 22.64], [-3.663, 9.355, 23.444], [-8.674, 7.953, 23.419], [2.356, 6.52, 23.473], [-2.666, 5.087, 23.456], [-5.18, 4.374, 23.332], [-6.174, 8.687, 23.421], [0.867, 1.534, 23.414], [-0.159, 5.823, 23.382], [-6.874, 6.2, 24.207], [-7.96, 10.421, 24.268], [-0.832, 3.341, 24.231], [-1.922, 7.562, 24.243], [-4.37, 6.875, 25.901], [-9.462, 5.439, 25.752], [1.628, 4.042, 25.893], [-3.346, 2.63, 25.72], [-6.328, 4.058, 25.746], [-7.43, 8.341, 25.817], [-0.351, 1.206, 25.866], [-1.393, 5.442, 25.808]]}}], "notes_on_the_results": {"notes": ["in cell 1 the two interfaces together are rich in the semiconductor's anions, as the search could choose among a face's endings and add atoms; a real contact with fewer to draw on could have another barrier", "in 2 of its 3 cells the two crystals have mixed, so the interface isn't abrupt: the barrier there is that of the mixed layer found, and not of the contact's own crystal and face, and the interface energy includes the heat of that reaction, as far as this thin cell and short search let it go", "the search could add or remove atoms at the chemical potentials given, as if from a reservoir, and the interface energy includes what that gained; had the two crystals been their only source, with pure elements left over or the alloy's proportions shifted, the same cells would give 0.52 J/m², or less if those elements reacted in turn"]}, "run_times": ["structure search with the learned potential PET-MAD, 3 runs (135 to 203 atoms): 490 to 647 s each on 16 vCPUs (AMD EPYC, Intel Xeon).", "r²SCAN relaxation in our DFT code, 2 runs (135 to 175 atoms): 139 to 382 s each on 16 vCPUs (AMD EPYC).", "r²SCAN single point in our DFT code (135 atoms): 1,364 s on 16 vCPUs (Intel Xeon).", "r²SCAN single point in our DFT code, 2 runs (175 to 203 atoms): 150 to 185 s each on 60 vCPUs (AMD EPYC).", "r²SCAN relaxation in our DFT code (203 atoms): 158 s on 60 vCPUs (AMD EPYC)."]}